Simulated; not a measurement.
{"formula": "KCuF6", "space_group": "C2/m", "property": "relaxed structure and formation energy", "method": {"name": "r²SCAN", "program": "dft", "known_error": "On oxides and halides in our tests, it missed measured formation enthalpies by 0.07 eV per atom and volumes by 1% on average. Its competing phases and elements may have used any of our builds. Put on one zero, their energies agreed within 0.13 meV per atom in nine of ten, but about one magnetic run in fifty ended in another state."}, "notes": ["The hull is built from a list of measured and predicted phases of these elements, in the same method. Most of those were relaxed by a learned potential and then loosely by DFT, which in a few left the potential's cell as it was.", "In our tests the cohesive energies of 22 transition metals missed by 0.4 eV per atom on average, and a compound carries its elements' errors in proportion.", "A label such as F1 counts that element's sites, in the structure's order.", "The formation energy is relative to bcc K, fcc Cu and F₂ molecules.", "In our tests on oxides and fluorides of Cu or Ag that is beyond divalent, the gap in r²SCAN was typically 45 to 65% narrower than HSE06's, which may itself be too wide."], "values": {"formation_energy_eV_per_atom": -1.623, "energy_above_hull_meV_per_atom": 45, "cohesive_energy_eV_per_atom": 2.88, "band_gap_eV": 0.99, "gap_is_direct": false, "least_direct_gap_eV": 1.15, "density_g_per_cm3": 3.18, "volume_Å3_per_atom": 14.14, "magnetic_order": "none", "dimensions_of_bonding": 3, "is_polar": false, "nearest_neighbours_Å": {"Cu–F": 1.76, "K–F": 2.85}, "neighbours": {"K": "14 F (12 at 2.85 to 3.06 and 2 at 3.48 Å) [4 more F at 3.88 Å]", "Cu": "6 F at 1.76 Å [CuF₆ octahedron]", "F1": "1 Cu at 1.76 Å and 3 K (2 at 3.06 and 1 at 3.48 Å)", "F2": "1 Cu at 1.76 Å and 2 K at 2.85 and 2.97 Å"}, "shortest_distances_of_other_pairs_Å": {"K–Cu": 3.8}, "lowest_mixture_of_other_formulas": [{"formula": "K2CuF6", "space_group": "I4/mmm", "share_of_atoms": 0.562, "formation_energy_eV_per_atom": -2.211, "structure_is_by_analogy": true}, {"formula": "CuF3", "space_group": "R-3c", "share_of_atoms": 0.25, "formation_energy_eV_per_atom": -1.662, "structure_is_from": "our own calculations"}, {"formula": "F2", "space_group": "C2/c", "share_of_atoms": 0.188, "formation_energy_eV_per_atom": -0.048, "structure_is_from": "the Materials Project"}], "energy_above_that_mixture_meV_per_atom": 45}, "structure": {"cell": {"a": 9.057, "b": 5.275, "c": 5.67, "beta": 123.37}, "sites": [["K", "2a", 0, 0, 0], ["Cu", "2d", 0, 0.5, 0.5], ["F", "4i", 0.3872, 0, 0.6726], ["F", "8j", 0.1443, 0.2654, 0.7344]], "relaxed_in": "r²SCAN", "before_relaxation": {"source": "a calculated one from the Alexandria database", "space_group": "C2/m", "cell": {"a": 9.304, "b": 5.372, "c": 5.797, "beta": 124.78}, "sites": [["K", "2a", 0, 0, 0], ["Cu", "2d", 0, 0.5, 0.5], ["F", "4i", 0.3838, 0, 0.664], ["F", "8j", 0.1457, 0.2638, 0.7435]]}}, "notes_on_the_results": {"notes": ["DFT reaches this structure both by itself and after a learned potential has taken the relaxation's first steps. No distortion of lower symmetry was looked for, except any that an order of spins or orbitals brings, so the crystal may be unstable against one.", "Another structure of this formula, one built by analogy with a form of KAuF₆, in space group R-3m, lies 2 meV per atom above the crystal, which counts as a tie, and its volume is about 3% smaller.", "The relaxed crystal is itself among the listed phases, one from Alexandria.", "No moments survive from a start with parallel spins.", "The band gap is indirect, from the zone-boundary point k = (0, 0, 0.5) to the zone-boundary point k = (0.5, 0.5, −0.5). The least direct gap lies at the zone-boundary point k = (0.5, 0.5, −0.5). Here k is in the reciprocal axes of the conventional cell."]}, "run_times": {"relaxation_and_ground_state": ["The learned potential PET-MAD, first guess at the structure, which DFT may not use (8 atoms): 17 s on 4 vCPUs (AMD EPYC).", "r²SCAN single point, 3 runs (8 atoms): from 14 s (100 k-points, spin-polarised) to 17 s (72 k-points, spin-polarised) on 4 vCPUs (Intel Xeon), summing to 45 s.", "r²SCAN relaxation, 2 runs (8 atoms): 17 s (72 k-points, 5 steps) and 34 s (100 k-points, 10 steps) on 4 vCPUs (Intel Xeon).", "r²SCAN single point with band energies, 2 runs (8 atoms, 84 k-points): 9 s (bands at 12 k-points) and 18 s (bands at 152 k-points) on 4 vCPUs (Intel Xeon).", "Together these used 9.3 vCPU-minutes."]}}